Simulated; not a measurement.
{"property": "XPS core-level shifts at a defect", "host": "zinc-blende BAs", "formula": "BAs", "space_group": "F-43m", "defect": "Ti on a site of B", "symbol": "Ti_B(+1)", "charge": 1, "series": ["Core-level shifts of the host's atoms around a guest on a site of B in zinc-blende BAs"], "method": "Every value is calculated by DFT, and not measured, in the plane-wave PAW program VASP 6.6.1. The cell has 216 sites, on a lattice from r²SCAN in our DFT code, with one mean-value k-point, a cutoff of 320 eV and the PAW files As_GW, B_GW and Ti_sv. The start is the lowest state of this charge in an earlier search of many sites, shapes and spins, in r²SCAN and HSE06. Its relaxation is in the meta-GGA r²SCAN, as a closed shell. That state's bonds, charges and core levels are used to choose at most three atoms, within 5.5 Å of the defect. On that structure, r²SCAN, the screened hybrid HSE06 and the GGA PBEsol give each one's binding energy as the difference of two total energies (ΔSCF), without and with a whole core hole. Its electron leaves the cell, the valence electrons relax, and the atoms and the other core electrons are held. The hole has no spin, and there is no spin–orbit coupling. Such an energy holds a constant of the PAW file, so only its shift is given, from a reference in the same supercell. Our own code aligns each cell with the perfect one by its far atoms' core levels, and takes out the potential of a charged defect's images, as Kumagai and Oba's point charges (Phys. Rev. B 89, 195205) in the crystal's calculated static permittivity. The warm-ups start from neutral atoms' density, which in a charged cell draws a harmless warning from VASP's mixer (BRMIX).", "definitions": "A positive shift is to a higher binding energy. It's that between two peaks of one sample, with one Fermi level, in the limit of few defects. A defect that moves the Fermi level also moves all the peaks together, which isn't counted. A charged defect's own potential is counted, with no screening by free carriers or by a nearby defect of the other sign. The initial-state part is from the Kohn–Sham core level in the ground state, and the screening part is the rest, which is negative where the electrons screen the hole better than at the reference. The final state is the one that an SCF with a closed shell reached, and there are no satellites, widths or intensities. Few atoms lie beside a dilute defect, so a shift doesn't show that its peak could be seen. A small v is a vacancy.", "lab_check": "This method missed its lab check, whose mark was a mean miss of 25%. On 36 shifts of a host's atom with one or two known bonds changed, r²SCAN's mean miss was 0.63 eV, or 56% of the measured shifts' mean size (59% in HSE06 and 52% in PBEsol). Of the 34 that were measured at 0.3 eV or more, it gave 33 the right sign and 1 almost no shift, but it gave the smaller shift of Si–H in silicon the wrong sign. All are lines of O, C, Si, Ge or As, so no metal's line was checked, and none was measured at a lone defect in a bulk crystal. They are of the same bond at a surface, at an interface or in a film, where its strain, screening and charge differ. Our shift was too large in 13 of the 14 where our defect was charged (mostly O–H), and too small in 15 of the 22 where it was neutral. On 6 shifts between two forms of a guest, mostly in heavily doped or implanted samples, r²SCAN's mean miss was 2.55 eV (89%), with every sign right. Most of that miss is from two shifts in SiO₂ between forms of opposite charge, which it made about 2.5 times too large.", "known_error": "In our tests in r²SCAN, a cell about twice as large moved 35 shifts at 16 charged defects by a mean 0.02 eV (1.5% of their mean size) and at most 0.08, and 12 shifts at 6 neutral ones by a mean 0.04 eV (6%) and at most 0.15, at a deep defect in silicon. A cutoff of 600 eV with harder PAW files for the light elements moved 20 shifts by a mean 0.01 eV (0.7%). Like atoms' core levels in the perfect cells differ by up to 0.04 eV, and mostly by under 0.01, so a shift of under 0.1 eV means little. Searching 47 defects again, with three times the random moves, found a state that was over 0.1 eV lower at 5 of their 154 stable charges (3%), all in oxides.", "notes": ["Ti's own line isn't given, as this defect is the reference for Ti's other forms in this crystal.", "With one k-point, atoms that should be alike beside a deep defect in silicon can differ in their places and shifts, and the most shifted of them is the one given. This host has shown the same error.", "This PAW file for As freezes the shallow 3d shell that holds the hole, which can put its shifts off, above all beside O or F. ", "In our test on one pair of gas molecules, the frozen core of this PAW file for B made the B 1s shift 7% larger than all-electron ΔSCF's in PySCF."], "lines": [{"line": "As 3d", "atom": "As2", "which": "the As whose bonds the defect changes most, or one of several such, which is on or near a site of its own, 2.3 Å from the nearest part of the defect", "neighbours_in_r²SCAN": "3 B at 2.03 to 2.11 Å and 1 Ti at 2.33 Å", "against": "the line of As in the perfect crystal", "shift_eV": {"r²SCAN": -0.04, "HSE06": 0.01, "PBEsol": -0.03}, "agreement_between_methods": "The three methods agree that it's within 0.1 eV of zero. They span 0.05 eV.", "parts_in_r²SCAN_eV": {"initial_state": 0.13, "screening": -0.17}, "alignment_and_images_included_in_r²SCAN_eV": 0.32, "reference_sites_in_r²SCAN": [{"neighbours": "4 B at 2.07 Å"}]}, {"line": "B 1s", "atom": "B5", "which": "the B whose bonds the defect changes most, or one of several such, which is on or near a site of its own, 2.7 Å from the nearest part of the defect", "neighbours_in_r²SCAN": "4 As at 2.07 to 2.11 Å and 1 Ti at 2.70 Å", "against": "the line of B in the perfect crystal", "shift_eV": {"r²SCAN": 0.59, "HSE06": 0.61, "PBEsol": 0.57}, "agreement_between_methods": "The three methods agree on the sign. They span 0.04 eV, or 7% of their mean size.", "parts_in_r²SCAN_eV": {"initial_state": 0.67, "screening": -0.08}, "alignment_and_images_included_in_r²SCAN_eV": 0.32, "reference_sites_in_r²SCAN": [{"neighbours": "4 As at 2.07 Å"}]}, {"line": "As 3d", "atom": "As10", "which": "of the As at and around the defect, the one with the largest initial-state shift, which is on or near a site of its own, 3.2 Å from the nearest part of the defect", "neighbours_in_r²SCAN": "4 B at 2.07 to 2.10 Å and 1 Ti at 3.19 Å", "against": "the line of As in the perfect crystal", "shift_eV": {"r²SCAN": 0.56, "HSE06": 0.58, "PBEsol": 0.53}, "agreement_between_methods": "The three methods agree on the sign. They span 0.05 eV, or 9% of their mean size.", "parts_in_r²SCAN_eV": {"initial_state": 0.62, "screening": -0.06}, "alignment_and_images_included_in_r²SCAN_eV": 0.32, "reference_sites_in_r²SCAN": [{"neighbours": "4 B at 2.07 Å"}]}], "structure_in_r²SCAN": {"shape": "One Ti lies 0.93 Å from a 4-fold site of B, with 7 As at 2.33 to 3.19 Å and 3 B at 2.70 Å.", "largest_force_eV_per_Å": 0.04, "triplet_above_the_closed_shell_at_this_structure_and_k_point_eV": 1.12, "nearest_and_most_shifted_atoms": {"columns": "atom, x, y and z (Å from the defect's middle), and initial-state shift (eV; As 3d and B 1s) from its own site in the perfect crystal, or for one of the defect's own atoms from its reference", "rows": ["Ti1 0.000 0.000 0.000 –", "As2 -2.038 0.793 -0.792 +0.13", "As3 0.794 -2.038 -0.792 +0.13", "As4 0.793 0.793 2.038 +0.13", "B5 -0.577 1.865 -1.864 +0.67", "B6 1.865 -0.577 -1.864 +0.67", "B7 1.865 1.865 0.578 +0.67", "As8 -1.613 -1.613 1.614 -0.04", "As9 0.638 0.637 -3.055 +0.62", "As10 0.638 3.055 -0.637 +0.62", "As11 3.056 0.637 -0.637 +0.62", "B12 -3.027 -0.563 -1.935 +0.40", "B13 -0.563 -3.027 -1.935 +0.40", "B14 -3.027 1.936 0.564 +0.40", "B15 1.936 -3.027 0.564 +0.40", "B16 -0.563 1.936 3.028 +0.41", "As17 -1.753 3.068 -3.067 +0.44", "As18 3.068 -1.753 -3.067 +0.44"]}, "primitive_cell_Å": ["2.3922 -2.3922 0.0000", "-2.3922 0.0000 -2.3922", "2.3922 2.3922 0.0000"], "supercell_matrix": [[-3, 0, 3], [-3, 0, -3], [-3, -6, -3]], "nearest_image_Å": 14.4}, "run_times": ["r²SCAN relaxation in VASP, with core levels and a triplet's single point (216 atoms): 1,043 s on 16 vCPUs (Intel Xeon).", "r²SCAN relaxation of the perfect cell in VASP, with core levels (216 atoms): 388 s on 16 vCPUs (AMD EPYC).", "r²SCAN single point in VASP, and its Bader charges in critic2 (216 atoms): 219 s on 16 vCPUs (Intel Xeon).", "r²SCAN single points without a core hole and with each, in VASP, from a semilocal warm-up, 3 runs (216 atoms): 342 to 740 s each on 16 vCPUs (AMD EPYC, Intel Xeon).", "HSE06 single point without a core hole, in VASP, from a semilocal warm-up, 2 runs (216 atoms): 762 to 1,039 s each on 16 vCPUs (AMD EPYC, Intel Xeon).", "HSE06 single point with a core hole, in VASP, from a semilocal warm-up, 5 runs (216 atoms): 546 to 1,309 s each on 16 vCPUs (AMD EPYC, Intel Xeon).", "PBEsol single points without a core hole and with each, in VASP, from a semilocal warm-up, 3 runs (216 atoms): 157 to 465 s each on 16 vCPUs (AMD EPYC, Intel Xeon).", "PBEsol single point without a core hole, in VASP, from a semilocal warm-up (216 atoms): 89 s on 16 vCPUs (AMD EPYC)."]}